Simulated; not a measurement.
{"formula": "(NH4)2CrF5", "space_group": "Pnma", "property": "magnetic ground state among collinear orders", "method": {"name": "r²SCAN+U+rVV10 (U = 1 eV on Cr)", "program": "dft", "known_error": "On oxides and halides with a U in our tests, it told rightly whether a magnet has a net moment or is an antiferromagnet in 158 of 184, missed measured ordered moments by 0.3 μB on average, and gave an order to 10 of 11 that really have none. Its competing phases and elements may have used any of our builds. Put on one zero, their energies agreed within 0.13 meV per atom in nine of ten, but about one magnetic run in fifty ended in another state."}, "notes": ["The moments are spins alone, and a site's is that within a sphere whose radius is about 0.4 of its atom's shortest bond.", "In our tests on oxides, the gap in r²SCAN with a U missed measured ones by 0.5 eV on average, and was about as often too wide as too narrow."], "caution": "Some of these results are doubtful; see the notes after them.", "values": {"magnetic_order": "ferromagnetic", "kind_of_order_is_decided_in_this_method": false, "net_moment_μB_per_formula_unit": 3.0, "magnetisation_T": 0.28, "site_moments_μB": {"Cr": 2.39}, "list_of_orders": [{"order": "parallel spins", "energy_meV_per_magnetic_atom": 0}, {"order": "spins opposed in none of the Cr–Cr pairs at 3.67 Å, none at 6.19 Å and half at 6.36 Å", "energy_meV_per_magnetic_atom": 0.0}, {"order": "spins opposed in none of the Cr–Cr pairs at 3.67 Å, all at 6.19 Å and half at 6.36 Å", "energy_meV_per_magnetic_atom": 0.0}, {"order": "spins opposed in none of the Cr–Cr pairs at 3.67 Å, none at 6.19 Å and all at 6.36 Å", "energy_meV_per_magnetic_atom": 0.0}, {"order": "spins opposed in all of the Cr–Cr pairs at 3.67 Å, none at 6.19 Å and none at 6.36 Å", "energy_meV_per_magnetic_atom": 0.6}]}, "structure": {"cell": {"a": 6.186, "b": 7.345, "c": 11.125}, "sites": [["N", "4c", 0.0035, 0.25, 0.3642], ["N", "4c", 0.0604, 0.25, 0.7013], ["H", "4c", 0.0277, 0.25, 0.2731], ["H", "4c", 0.2023, 0.25, 0.6541], ["H", "4c", 0.3418, 0.25, 0.1183], ["H", "4c", 0.4357, 0.25, 0.8602], ["H", "8d", 0.0472, 0.1345, 0.7536], ["H", "8d", 0.0737, 0.1346, 0.4002], ["Cr", "4a", 0, 0, 0], ["F", "4c", 0.4031, 0.25, 0.5216], ["F", "8d", 0.0933, 0.0421, 0.1601], ["F", "8d", 0.2206, 0.5564, 0.4413]], "relaxed_in": "r²SCAN+U+rVV10 (U = 1 eV on Cr)", "starting_structure": "a guess, made by putting other elements into another crystal's structure, and relaxing or resizing it with learned potentials"}, "ground_state": {"method": "r²SCAN+U+rVV10", "program": "dft", "energy_above_hull_meV_per_atom": 0}, "notes_on_the_results": {"notes": ["By their coarse meshes of k-points, the list's energies can be several meV off.", "The lowest orders that were compared lie within 1 meV per magnetic atom of each other, so in this method the crystal would order only below about 10 K, if at all, unless other pairs of spins couple more strongly.", "The magnetic order is undecided, since the lowest states are too close to rank with confidence. One of them has opposed spins and no net moment, and the values are for another. The pairs that F bridges at over 140° are Cr–F–Cr at 3.67 Å (141°).", "This is the lowest state found from 15 collinear starts. The list's distances and energies, per Cr, are from rougher runs with fewer k-points, on the structure relaxed from parallel spins. With the full k-points, and relaxed only where that promised a gain, the best other state (spins opposed in none of the pairs at 3.67 Å, none at 6.19 Å and all at 6.36 Å) lies within 0.1 meV per Cr of it. In the rougher runs, an opposed order at +0.6 meV per Cr has a gap in r²SCAN+U+rVV10 that is 0.37 eV wider than parallel spins'. The list leaves out further states, from +0.3 up."]}}